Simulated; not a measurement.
{"formula": "Y2InSn", "space_group": "P2_1/m", "property": "optical response and colour of a metal", "method": {"name": "r²SCAN", "program": "dft", "known_error": "In our tests on 21 metals, its reflectance near 633 nm missed the measured one by 4 percentage points in the median, but by 19 to 28 in copper, TiN and AuAl₂, and in an earlier test by 38 in VN."}, "notes": ["The spectrum is that of independent particles, without local fields or spin–orbit coupling. The free electrons' damping isn't calculated, but taken as 0.1 eV. The transitions between bands are smeared by 0.1 eV, and their lifetimes, which would smooth peaks and dips, are left out.", "A reflectance is a flat surface's at normal incidence, and the colour is that of its mirror reflection in daylight. They and ε are means over polarisations. The film is free-standing and has that mean ε, and the sunlight is AM1.5G. The sphere is far smaller than the wavelength, and a value for a range is a mean over photon energy.", "The lowest plasmon is taken as the first energy at which ε₁ rises through zero with an ε₂ under 2, or under 5 if that zero is sharp. The strongest peak of energy loss can lie far higher. Over 8 eV ε₁ often grazes zero, so the plasmon can be many eV wide, and another zero could have counted. Its energy hasn't been tested against measurement."], "structure": {"cell": {"a": 6.138, "b": 4.293, "c": 8.901, "beta": 107.9}, "sites": [["Y", "2e", 0.2005, 0.25, 0.4294], ["Y", "2e", 0.7059, 0.25, 0.9333], ["In", "2e", 0.6164, 0.25, 0.2953], ["Sn", "2e", 0.1219, 0.25, 0.7944]], "relaxed_in": "r²SCAN", "starting_structure": "a calculated one from the Alexandria database"}, "values": {"unscreened_plasma_energy_of_free_electrons_eV": 3.3, "least_unscreened_plasma_energy_over_polarisations_eV": 2.12, "polarisation_of_plasmon_and_onset": "in the direction in which the crystal conducts best", "lowest_plasmon_eV": 12.86, "interband_onset_eV": null, "reflectance_percent": {"450 nm": 42, "550 nm": 42, "633 nm": 42, "650 nm": 41}, "permittivity_at_633_nm": {"ε1": 6.5, "ε2": 14}, "interband_ε2": {"0.5 eV": 26, "0.75 eV": 23, "1 eV": 17, "1.25 eV": 11, "1.5 eV": 14, "2 eV": 14, "3 eV": 12, "5 eV": 11}, "colour_CIELAB": {"L*": 71, "a*": 0, "b*": 0, "C*": 0}, "sunlight_absorbed_by_an_opaque_piece_percent": 54, "daylight_through_a_10_nm_film_percent": 33, "width_of_hyperbolic_range_eV": 0.0, "absorption_of_a_small_sphere_in_water_um2_per_um3": {"400 to 700 nm": 15, "700 to 1350 nm": 8.0}, "mean_interband_ε2_from_800_to_2500_nm": 18}, "ground_state": {"method": "r²SCAN", "program": "dft", "energy_above_hull_meV_per_atom": 19, "magnetic_order": "none"}, "notes_on_the_results": {"notes": ["The free electrons' plasma energy is 3.30 eV (4.6 along b, 2.7 at 17° from a and 2.1 at 35° from c). The plasmon is given for light polarised in the direction in which the crystal conducts best. That polarisation's ε₁ first rises through zero at 1.11 eV, but with an ε₂ of 11 that is too damped to count as a plasmon. The lowest zero that is sharp, or has little loss, is the plasmon at 12.86 eV.", "For light polarised in the direction in which the crystal conducts best, the ε₂ of the transitions between bands is already over 1 at 0.3 eV, the lowest energy that is looked at, so no onset is given. A clear window, in which it stays under 1 just above the plasmon, is looked for only where the plasmon lies under 5 eV.", "At 633 nm, by axis, ε is 3.0 + 12i along b, 7.5 + 10i at 50° from c and 9.1 + 19i at 32° from a. Depending on the polarisation, the reflectance runs from 36 to 48%, a contrast of 12 points.", "Between 0.5 and 5 eV, a small sphere of it in water absorbs with its most prominent peak at 1.24 eV, where its cross-section for each volume is 9.2 μm² per μm³ and ε is 0.00 + 11i for the polarisation that absorbs most. By 5 eV that cross-section has risen further, to 49. The sphere's plasmon needs ε₁ near −3.5 and a small ε₂.", "From 0.41 eV to 1.24 eV, ε₁ is negative for one polarisation and positive for another, and that is the widest of several such stretches. But to count as hyperbolic it has to be larger in size than ε₂ in both, and no such range is 0.05 eV wide. Within that stretch it comes nearest at 0.80 eV, where ε is −14 + 11i along b and 11 + 23i at 40° from c."]}, "run_times": {"this_property": ["r²SCAN single point with independent-particle optics (8 atoms, 270 k-points, 135-point k-mesh for the optics, 134 bands, k·p interpolation between the k-points): 82 s on 4 vCPUs (AMD EPYC)."]}}